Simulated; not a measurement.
{"formula": "CuCd3Cl8", "space_group": "C2/m", "property": "magnetic ground state among collinear orders", "method": {"name": "r²SCAN+rVV10", "program": "dft", "known_error": "On insulators without a U in our tests, it told rightly whether a magnet has a net moment or is an antiferromagnet in 124 of 135, missed measured ordered moments by 0.4 μB on average, and gave an order to 9 of 22 that really have none. Its competing phases and elements may have used any of our builds. Put on one zero, their energies agreed within 0.13 meV per atom in nine of ten, but about one magnetic run in fifty ended in another state."}, "notes": ["The moments are spins alone, and a site's is that within a sphere whose radius is about 0.4 of its atom's shortest bond.", "A label such as Cl1 counts that element's sites, in the structure's order.", "Without a U, the gap in r²SCAN+rVV10 of a compound with moments on an open d shell can be several times too narrow."], "caution": "Some of these results are doubtful; see the notes after them.", "values": {"magnetic_order": "antiferromagnetic", "kind_of_order_is_decided_in_this_method": true, "net_moment_μB_per_formula_unit": 0.0, "site_moments_μB": {"Cu": [0.61, -0.61], "Cl1": [0.08, -0.08], "Cl3": [0.04, -0.04]}, "list_of_orders": [{"order": "the ground state's order (spins opposed in all of the Cu–Cu pairs at 7.21 Å and none at 7.32 Å)", "energy_meV_per_magnetic_atom": -3.7}, {"order": "spins opposed in half of the Cu–Cu pairs at 7.21 Å and all at 7.32 Å", "energy_meV_per_magnetic_atom": -3.2}, {"order": "spins opposed in all of the Cu–Cu pairs at 7.21 Å and all at 7.32 Å", "energy_meV_per_magnetic_atom": -2.8}, {"order": "spins opposed in half of the Cu–Cu pairs at 7.21 Å and none at 7.32 Å", "energy_meV_per_magnetic_atom": -2.4}, {"order": "parallel spins", "energy_meV_per_magnetic_atom": 0}]}, "structure": {"cell": {"a": 12.898, "b": 7.594, "c": 7.318, "beta": 127.57}, "sites": [["Cu", "2a", 0, 0, 0], ["Cd", "2b", 0, 0.5, 0], ["Cd", "4e", 0.25, 0.25, 0], ["Cl", "4i", 0.2235, 0, 0.2318], ["Cl", "4i", 0.2446, 0, 0.7504], ["Cl", "8j", -0.0027, 0.2444, 0.7551]], "relaxed_in": "r²SCAN+rVV10", "starting_structure": "a calculated one from the Alexandria database"}, "ground_state": {"method": "r²SCAN+rVV10", "program": "dft", "energy_above_hull_meV_per_atom": 30}, "notes_on_the_results": {"notes": ["By their coarse meshes of k-points, the list's energies can be several meV off.", "Spins are opposed in all of the Cu–Cu pairs at 7.21 Å and in none at 7.32 Å. The spins form alternating (100) layers, 5.1 Å apart. With its spins parallel, the net moment is 1.00 μB per formula unit, which counts the spin outside the spheres too.", "This is the lowest state found from 11 collinear starts. The list's distances and energies, per Cu, are from rougher runs with fewer k-points, on the structure relaxed from parallel spins. With the full k-points, and relaxed only where that promised a gain, this state lies 3.7 meV per Cu below parallel spins. Relaxing this order promised next to no gain, so its structure is the one to which the parallel start relaxed. The list leaves out further states, from −2.3 up."]}}